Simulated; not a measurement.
{"formula": "EuCl3", "space_group": "P2_1/m", "property": "orbital make-up of the electronic states", "method": {"name": "r²SCAN+rVV10, with Löwdin's projections of the states", "program": "our DFT code", "known_error": "In our tests on 61 crystals, our DFT code and VASP agreed within 0.05 eV on a centre and 1 point on a share nine times in ten, but another choice of orbitals often changes a share by 10 to 60% of itself, and typically moves a centre by 0.1 eV, or by 0.3 for an early metal's d and 0.7 for a metal's p."}, "notes": ["Our DFT code projects the states on free atoms' orbitals, made orthogonal by Löwdin's method, and our own script averages over energy, so counts and shares are approximate.", "A shell's centre is the mean energy of the middle 80% of its filled states, over all its element's atoms, and its marks are the means around their 10% and 90% points. Its count includes its share of the bonds, so a formally empty shell has one too.", "Energies are from the valence-band top, and states are counted down to −12 eV, or −17 for Eu 5d and Cl 3p. A shell may have gaps between its marks, so its centre is a mean and needn't be a level. Weight in a distant band can pull a mark far out, and the centre too.", "The shares of the highest filled and the lowest empty state are means over any states that are degenerate with them. Those within 0.3 eV can differ, since a flatter band nearby can outweigh that state.", "The rest of the states lies in shells that aren't named, such as most elements' outer s, or in no orbital, as between the atoms. Most metals' empty p shells aren't projected on, so their neighbours' counts and shares take in part of that weight.", "The d shell of Eu is wide enough to take in part of the neighbours' states, so its weight in the filled states can be too high.", "These states are calculated without spin–orbit coupling, which would split Eu 4f.", "The remaining notes are on the crystal's structure and ground state.", "r²SCAN puts Eu's filled 4f levels too high, which narrows the gap of a compound of divalent Eu or closes it, and its volume can be 5% too small. It also binds trivalent Eu too weakly, by about 0.6 eV for each Eu atom beyond its usual error, in our test against measurement.", "Beside the open 4f shell of trivalent Ce, Eu or Yb, the gap in r²SCAN+rVV10 usually opens at the 4f levels, and was 4 to 8 times too narrow in our tests on five oxides.", "r²SCAN+rVV10 can choose the wrong magnetic order, or give one to a crystal that really has none."], "caution": "The crystal's structure or ground state is in some doubt; see the notes after the results.", "values": {"filled_shells": {"Eu 5d": {"electrons_per_atom": 1.6, "centre_eV": null, "lower_mark_eV": null, "upper_mark_eV": -0.9}, "Eu 4f": {"electrons_per_atom": 6.3, "centre_eV": -1.06, "lower_mark_eV": -1.7, "upper_mark_eV": -0.4}, "Cl 3p": {"electrons_per_atom": 5.3, "centre_eV": -1.66, "lower_mark_eV": -3.1, "upper_mark_eV": -0.4}}, "shares_within_0.3_eV_of_the_valence_band_top_percent": {"Cl 3p": 76, "Eu 4f": 21, "Eu 5d": 2, "the rest": 1}, "shares_within_0.3_eV_of_the_conduction_band_bottom_percent": {"Eu 4f": 71, "Cl 3p": 27, "Eu 5d": 1, "the rest": 1}, "shares_of_the_highest_filled_state_percent": {"Cl 3p": 79, "Eu 4f": 18, "Eu 5d": 2, "the rest": 1}, "shares_of_the_lowest_empty_state_percent": {"Eu 4f": 87, "Cl 3p": 12, "Eu 5d": 1, "the rest": 1}, "other_spins_edge_below_the_valence_band_top_eV": 0.14, "other_spins_edge_above_the_conduction_band_bottom_eV": 4.31, "top_and_bottom_have_opposite_spins": false}, "structure": {"cell": {"a": 7.279, "b": 4.193, "c": 7.412, "beta": 119.69}, "sites": [["Eu", "2e", 0.1658, 0.25, 0.3297], ["Cl", "2e", 0.1155, 0.25, 0.9136], ["Cl", "2e", 0.579, 0.25, 0.6988], ["Cl", "2e", 0.8055, 0.25, 0.3939]], "relaxed_in": "r²SCAN+rVV10", "starting_structure": "a calculated one from the Materials Project"}, "ground_state": {"method": "r²SCAN+rVV10", "program": "our DFT code", "energy_above_hull_meV_per_atom": 31, "magnetic_order": "ferromagnetic"}, "notes_on_the_results": {"notes": ["Part of Eu 5d lies far down, among the s bands, which pull its lower mark down to −13.8 eV, and can pull its centre too, which comes out at −4.72 eV, so neither is given as a value.", "The remaining notes are on the crystal's structure and ground state.", "Its Eu has a moment of about 6 μB, which marks it as trivalent, or nearly so. The real trivalent ion has no moment in its ground state, since its orbital moment, which is left out here, cancels its spin. r²SCAN+rVV10 also puts its one empty majority-spin 4f level at or just above the Fermi level, which closes any real gap or makes it far too narrow."]}, "run_times": {"this_property": ["Our DFT code, r²SCAN+rVV10 single point with density of states (8 atoms, 175 k-points, 1,053-point k-mesh for the density of states, spin-polarised): 65 s on 16 vCPUs (AMD EPYC)."]}}